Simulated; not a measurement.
{"formula": "CaAl2Si2O7(OH)2·H2O", "space_group": "Cmcm", "property": "the thermal expansion, the Grüneisen parameter, and the volume and bulk modulus when warm", "method": {"name": "quasi-harmonic phonons, starting from the crystal as relaxed in r²SCAN", "program": "The DFT code; the learned potential PET-OMAD; the learned potential PET-MAD; the learned potential PET-OMat", "settings": {"functional": "PBEsol", "axes": false}, "run_in": "PBEsol", "in_general": "Phonons at a few wavevectors are calculated with the crystal pulled and pushed, after relaxing it in the chosen functional. Grüneisen's relation gives the expansion, at the volume of 0 K. Further anharmonicity and magnetic disorder are left out. For 50 simple crystals at 300 K, PBEsol and r²SCAN were typically 5–10% off measurement, and one time in ten a quarter off (Adachi, 2009; Corruccini and Gniewek, 1961; others). The DFT code gives the forces and stresses. Our own scripts take the compliance and the phonons by finite differences, and sum over the modes. Learned potentials, on structures that they relaxed, usually guide the choice of wavevectors and swelling."}, "values": {"mean_linear_thermal_expansion_at_300_K_by_PBEsol_in_10⁻⁶/K": null, "mean_linear_thermal_expansion_from_300_to_1000_K_by_PBEsol_in_10⁻⁶/K": null, "mean_Grüneisen_parameter_at_300_K_by_PBEsol": null, "thermal_pressure_coefficient_at_300_K_by_PBEsol_in_MPa/K": null, "Reuss_bulk_modulus_at_300_K_by_PBEsol_in_GPa": null, "heat_capacity_at_constant_pressure_at_300_K_by_PBEsol_in_J/(K·mol_of_atoms)": null, "volume_at_300_K_with_vibrations_by_PBEsol_in_Å³_per_atom": null, "mean_linear_thermal_expansion_at_300_K_in_the_full_quasi-harmonic_approximation_by_PBEsol_in_10⁻⁶/K": null, "share_of_the_positive_part_of_the_expansion_at_300_K_that_modes_with_a_negative_Grüneisen_parameter_cancel_by_PBEsol_in_%": null}, "structure": {"cell": {"a": 5.823, "b": 8.824, "c": 13.136}, "sites": [["Ca", "4c", 0, 0.1656, 0.25], ["Al", "8d", 0.25, 0.25, 0], ["H", "8f", 0, 0.0348, 0.5644], ["H", "8f", 0, 0.1645, 0.6882], ["Si", "8f", 0, 0.4826, 0.6327], ["O", "4c", 0, 0.4502, 0.25], ["O", "4c", 0, 0.8962, 0.25], ["O", "8f", 0, 0.1427, 0.552], ["O", "8f", 0, 0.3602, 0.0652], ["O", "16h", 0.2293, 0.3819, 0.6153]], "relaxed_in": "r²SCAN", "starting_structure": "a measured one from the Crystallography Open Database"}, "notes_on_the_results": {"notes": ["Thermal expansion, quasi-harmonic to first order, in the DFT code with PBEsol, after relaxing the crystal again in that method, to 8.87 Å³ per atom. There is no quasi-harmonic expansion, since the crystal is unstable at the volume that it has at rest, with an imaginary mode of 105i cm⁻¹ at q = (1, 0, 1/2) ≡ (0, 1, 1/2), which has 63% of its kinetic energy on O. Here q is in the reciprocal axes of the conventional cell. After ≡ comes the shortest equivalent wavevector."]}, "run_times": {"this_calculation": ["PBEsol single point, 47 runs: from 8 s (38 atoms, 32 k-points) to 24 s (76 atoms, 15 k-points) on 4 vCPUs (AMD EPYC), summing to 13 min.", "PBEsol single point, 194 runs: from 6 s (38 atoms, 147 k-points) to 58 s (76 atoms, 25 k-points) on 16 vCPUs, summing to 49 min.", "PBEsol relaxation (38 atoms, 32 k-points, 7 steps): 18 s on 16 vCPUs (Intel Xeon).", "The learned potential PET-OMAD, relaxation, and quasi-harmonic phonons in supercells (38-atom unit cell): 3.2 min on 16 vCPUs (AMD EPYC).", "The learned potential PET-MAD, relaxation, and quasi-harmonic phonons in supercells (38-atom unit cell): 4.3 min on 16 vCPUs (AMD EPYC).", "The learned potential PET-OMat, relaxation, and quasi-harmonic phonons in supercells (38-atom unit cell): 3.1 min on 16 vCPUs (AMD EPYC).", "The learned potential PET-MAD, search for soft phonons and shears in small supercells, with nothing relaxed (38-atom unit cell, 6 irreducible q-points): 1.7 min on 4 vCPUs (Intel Xeon).", "The learned potential PET-OMat, search for soft phonons and shears in small supercells, with nothing relaxed (38-atom unit cell, 6 irreducible q-points): 90 s on 4 vCPUs (Intel Xeon).", "Together these used 17 vCPU-hours."]}}